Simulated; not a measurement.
{"material": "ZrN on GaN(0001)", "family": "contacts to nitride semiconductors", "design": {"semiconductor": "GaN", "face": "(0001)", "contact": "ZrN"}, "name": "ZrN on GaN(0001)", "semiconductor": "GaN", "semiconductor_face": "(0001)", "contact": "ZrN", "contact_structure": "rock salt", "contact_space_group": "Fm-3m", "spin": "none, so any magnetic order is left out", "terminating_element": null, "segregated_element": null, "method": "Periodic cells of alternating semiconductor and contact, each with two interfaces and its own orientation of the contact, which takes the strain. The learned potential PET-MAD chose each cell's endings and arrangement. Our DFT code then relaxed all but the semiconductor's middle in r²SCAN (PAW, 480 eV). A barrier joins r²SCAN's Fermi level to the bulk's HSE06 band edges through the electrostatic potential in that middle, with spin–orbit coupling in the valence edge. It is the named face's, and the interface energy is the mean of that face's and the opposite one's. The interface energy is against the bulk semiconductor and the strained contact, whose strain energy is the learned potential's, at the chemical potentials given, which are in the middle of any range that is left free, and against the pure element for any added atoms. That with no reservoir has each cell at the potentials that favour it least, of those that the two crystals allow. A relaxation has settled once its forces are under 0.12 eV/Å and the next step promises under 0.03 eV, or once they are under 0.35 eV/Å and two steps have gained under 0.03 eV.", "check_against_measurements": {"summary": "This method failed its comparison with measurements on such contacts. Against published electron barriers of 13 contacts on GaN and AlN, it was 1.16 eV off (root mean square), though studies of n-type and p-type layers differ by more than that among themselves. Within one study, the difference between two contacts was 1.00 eV off, which is worse than the 0.42 eV of predicting none. AlGaN₂, BN, most compounds and interface energies are unchecked. That comparison came before the search was made to favour stoichiometric faces, and a rerun of most of its cases was still worse than predicting none. The calculated gaps of GaN and AlN are 3.15 and 5.61 eV, against a measured 3.43 (Liu et al., MRS Proceedings) and 6.02 (Physical Review B 82, 075208, 2010). So these values are this method's, and aren't known to be a real contact's.", "properties": {}}, "notes": ["with one cell, the barrier is that of the arrangement found, and another search could give a different one", "on this polar face the barrier is rough, as the potential's slope in the semiconductor's middle is followed in a straight line to the face", "every interface is clean and at 0 K; the search lets the outer 3 to 4 Å of each crystal mix, which for a reactive metal can take up most or all of the contact, as that may be only 11 Å thick", "the search is short and can miss the lowest arrangement, and the barriers have no image lowering or band bending", "the k-mesh is shifted to leave out the zone's centre, so states at a band's very edge aren't sampled; a negative barrier means that the Fermi level lies in the band, and its size is rough", "VASP supplied the band edges' small steps from the k-mesh to the true extrema, and the spin–orbit shift", "the search could add or remove outer atoms, so the element that meets the contact needn't be the one that usually ends this face"], "electron_barrier_eV": 0.95, "hole_barrier_eV": 2.2, "hse06_band_gap_eV": 3.15, "interface_energy_J_per_m2": 0.66, "interface_energy_with_no_reservoir_J_per_m2": 1.06, "values_are": "means over the cells", "cells_without_a_result": 0, "barrier_standard_error_eV": 0.27, "barrier_standard_error_is": "from the 0.27 eV by which such a contact's cells usually scatter", "chemical_potentials_against_the_elements_eV": {"Ga": -0.65, "N": -0.65, "Zr": -3.23}, "cells": [{"contact_face": "(111)", "contact_strains_percent": [-1.7, -1.7], "area_angstrom2": 26.4, "formula": "Ga27N42Zr13", "electron_barrier_eV": 0.95, "hole_barrier_eV": 2.2, "interface_energy_J_per_m2": 0.66, "rough_electron_barrier_at_the_opposite_face_eV": 1.29, "k_mesh": [6, 6, 1], "largest_force_eV_per_angstrom": 0.071, "relaxation_settled": true, "thickest_mixed_layer_angstrom": 0.0, "contact_atoms": 28, "contact_atoms_over_3.6_angstrom_from_the_semiconductors": 18, "structure_from_the_learned_potential": {"lattice_angstrom": [[0.0, 5.523, 0.0], [-4.783, -2.761, 0.0], [-0.008, -1.847, 36.631]], "species": ["Zr", "Zr", "Zr", "N", "N", "N", "Zr", "N", "N", "N", "Ga", "Ga", "Ga", "N", "N", "N", "Ga", "Ga", "Ga", "N", "N", "N", "Ga", "Ga", "Ga", "N", "N", "N", "Ga", "Ga", "Ga", "N", "N", "N", "Ga", "Ga", "Ga", "N", "N", "N", "Ga", "Ga", "Ga", "N", "N", "N", "Ga", "Ga", "Ga", "N", "N", "N", "Ga", "Ga", "Ga", "N", "N", "N", "Ga", "Ga", "Ga", "N", "N", "N", "Zr", "Zr", "Zr", "N", "N", "N", "Zr", "Zr", "Zr", "N", "N", "N", "Zr", "Zr", "Zr", "N", "N", "N"], "cartesian_positions_angstrom": [[-3.14, -0.028, -14.668], [-4.783, -2.703, -14.669], [-1.645, 2.733, -14.665], [-3.3, 1.776, -13.629], [-4.781, -0.791, -13.631], [-1.48, 4.538, -13.63], [-4.781, 0.923, -12.083], [-4.779, 2.665, -10.724], [-3.269, 0.048, -10.724], [-1.507, 2.81, -10.723], [-4.779, -1.033, -10.037], [-3.087, 1.897, -10.038], [-1.688, -0.863, -10.036], [-3.169, 1.851, -8.097], [-4.78, -0.939, -8.097], [-1.608, -0.911, -8.097], [-1.582, 2.767, -7.457], [-4.78, 2.751, -7.457], [-3.195, 0.006, -7.457], [-3.19, 0.002, -5.51], [0.001, -0.003, -5.51], [-1.59, 2.762, -5.51], [0.002, 1.84, -4.868], [-1.594, -0.92, -4.868], [-3.186, 1.842, -4.868], [0.0, 1.841, -2.917], [-1.594, -0.92, -2.917], [-3.188, 1.841, -2.917], [-3.188, 0.0, -2.277], [0.0, 0.0, -2.277], [-1.594, 2.761, -2.277], [-3.188, 0.0, -0.32], [0.0, 0.0, -0.32], [-1.594, 2.761, -0.32], [0.0, 1.841, 0.32], [-1.594, -0.92, 0.32], [-3.188, 1.841, 0.32], [0.0, 1.841, 2.277], [-1.594, -0.92, 2.277], [-3.188, 1.841, 2.277], [-3.188, 0.0, 2.917], [0.0, 0.0, 2.917], [-1.594, 2.761, 2.917], [-3.19, -0.001, 4.874], [-0.001, -0.001, 4.874], [-1.596, 2.761, 4.874], [-0.001, 1.841, 5.504], [-1.595, -0.92, 5.504], [-3.189, 1.841, 5.504], [-3.191, 1.84, 7.465], [-1.597, -0.921, 7.465], [-0.003, 1.84, 7.465], [-0.003, -0.0, 8.088], [-3.191, 0.0, 8.088], [-1.597, 2.761, 8.088], [-0.004, 5.522, 10.055], [-3.192, -0.001, 10.055], [-1.598, 2.76, 10.055], [-3.192, 1.84, 10.669], [-1.598, -0.921, 10.669], [-0.003, 1.841, 10.669], [-3.191, 1.838, 12.634], [-1.597, 4.599, 12.634], [-0.003, 1.838, 12.634], [-0.004, 3.68, 13.692], [-1.598, 0.919, 13.692], [-3.192, -1.842, 13.692], [-1.599, 2.756, 15.102], [-0.005, 5.517, 15.102], [-3.193, -0.005, 15.102], [-0.007, 1.835, 16.5], [-1.601, 4.596, 16.5], [-3.195, 1.835, 16.5], [-3.194, 3.675, 17.82], [-4.788, 0.913, 17.82], [-1.599, 0.914, 17.82], [-1.594, 2.75, 19.133], [-3.202, -0.012, 19.132], [-0.007, 5.523, 19.132], [-4.787, -0.927, 20.499], [-1.6, 4.596, 20.522], [-3.194, 1.834, 20.522]]}, "structure_relaxed_in_r2scan": {"lattice_angstrom": [[0.0, 5.523, 0.0], [-4.783, -2.761, 0.0], [-0.01, -1.838, 36.576]], "species": ["Zr", "Zr", "Zr", "N", "N", "N", "Zr", "N", "N", "N", "Ga", "Ga", "Ga", "N", "N", "N", "Ga", "Ga", "Ga", "N", "N", "N", "Ga", "Ga", "Ga", "N", "N", "N", "Ga", "Ga", "Ga", "N", "N", "N", "Ga", "Ga", "Ga", "N", "N", "N", "Ga", "Ga", "Ga", "N", "N", "N", "Ga", "Ga", "Ga", "N", "N", "N", "Ga", "Ga", "Ga", "N", "N", "N", "Ga", "Ga", "Ga", "N", "N", "N", "Zr", "Zr", "Zr", "N", "N", "N", "Zr", "Zr", "Zr", "N", "N", "N", "Zr", "Zr", "Zr", "N", "N", "N"], "cartesian_positions_angstrom": [[-3.142, -0.028, -14.67], [-4.783, -2.71, -14.671], [-1.64, 2.734, -14.669], [-3.304, 1.775, -13.626], [-4.784, -0.789, -13.626], [-1.48, 4.536, -13.623], [-4.782, 0.92, -12.101], [-4.782, 2.663, -10.711], [-3.274, 0.049, -10.71], [-1.509, 2.811, -10.71], [-4.783, -1.032, -10.043], [-3.092, 1.897, -10.043], [-1.69, -0.864, -10.043], [-3.173, 1.85, -8.09], [-4.782, -0.938, -8.09], [-1.609, -0.912, -8.09], [-1.585, 2.766, -7.461], [-4.783, 2.751, -7.462], [-3.197, 0.005, -7.462], [-3.191, 0.002, -5.507], [-0.0, -0.004, -5.507], [-1.591, 2.763, -5.507], [0.0, 1.839, -4.872], [-1.596, -0.92, -4.872], [-3.187, 1.842, -4.872], [0.0, 1.841, -2.917], [-1.594, -0.92, -2.917], [-3.188, 1.841, -2.917], [-3.188, 0.0, -2.277], [0.0, 0.0, -2.277], [-1.594, 2.761, -2.277], [-3.188, 0.0, -0.32], [0.0, 0.0, -0.32], [-1.594, 2.761, -0.32], [0.0, 1.841, 0.32], [-1.594, -0.92, 0.32], [-3.188, 1.841, 0.32], [0.0, 1.841, 2.277], [-1.594, -0.92, 2.277], [-3.188, 1.841, 2.277], [-3.188, 0.0, 2.917], [0.0, 0.0, 2.917], [-1.594, 2.761, 2.917], [-3.188, -0.001, 4.87], [0.0, -0.001, 4.87], [-1.594, 2.761, 4.87], [0.0, 1.84, 5.508], [-1.594, -0.921, 5.508], [-3.188, 1.84, 5.508], [-3.188, 1.84, 7.462], [-1.594, -0.921, 7.462], [0.0, 1.84, 7.462], [0.0, -0.001, 8.098], [-3.188, -0.001, 8.098], [-1.594, 2.76, 8.098], [-0.0, 5.522, 10.054], [-3.188, -0.002, 10.054], [-1.594, 2.759, 10.054], [-3.189, 1.839, 10.684], [-1.594, -0.922, 10.684], [0.0, 1.84, 10.685], [-3.192, 1.841, 12.627], [-1.598, 4.602, 12.627], [-0.004, 1.841, 12.629], [-0.006, 3.684, 13.696], [-1.6, 0.922, 13.696], [-3.193, -1.84, 13.7], [-1.6, 2.762, 15.085], [-0.007, 5.523, 15.085], [-3.194, 0.002, 15.085], [-0.008, 1.842, 16.473], [-1.594, 4.601, 16.465], [-3.19, 1.837, 16.465], [-3.196, 3.683, 17.79], [-4.789, 0.923, 17.795], [-1.603, 0.92, 17.795], [-1.603, 2.762, 19.106], [-3.204, 0.004, 19.106], [-0.015, 5.529, 19.106], [-4.792, -0.918, 20.448], [-1.604, 4.606, 20.484], [-3.199, 1.842, 20.484]]}}], "notes_on_the_results": {"notes": ["the search could add or remove atoms at the chemical potentials given, as if from a reservoir, and the interface energy includes what that gained; had the two crystals been their only source, with pure elements left over, the same cells would give 1.06 J/m², or less if those elements reacted in turn"]}, "run_times": ["structure search with the learned potential PET-MAD, 2 runs (82 to 191 atoms): 458 to 869 s each on 16 vCPUs (AMD EPYC).", "r²SCAN relaxation in our DFT code (82 atoms): 106 s on 16 vCPUs (AMD EPYC).", "r²SCAN single point in our DFT code (82 atoms): 210 s on 16 vCPUs (AMD EPYC)."]}